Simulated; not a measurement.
{"material": "amorphous Al₆₄La₂₉Si₇ oxynitride with 18% N", "family": "silicate glasses and oxynitrides", "design": {"base": "Al", "second": "Si", "second_percent": 7, "third": "La", "third_percent": 29, "fourth": null, "fourth_percent": 0, "nitrogen": 18}, "nominal_atomic_percent": {"Al": 26.58, "La": 12.04, "N": 10.53, "O": 47.95, "Si": 2.91}, "method": "One cell of this glass, which learned potentials quenched from the melt and DFT then relaxed. One cell's values scatter about the glass's. Springs kept the hot anions from pairing. So fast a quench leaves more disorder than a real glass has, and the composition may really crystallise or unmix. VASP then calculated the cells in r²SCAN+rVV10 at one k-point, without spin. A cell counts as relaxed if no force is over 0.15 eV/Å. A learned potential proposes how the ions follow a strain or a field, and directions in which it slides are pinned. That can leave one cell's modulus a fifth too high. The moduli are Voigt's averages, an upper bound. Neighbours are counted within 1.32 times the cation's usual distance to its three nearest anions, and their means are over the cations. The mean bond length averages each kind of bond's median. The formation energy is from the elements' crystals and molecules, whose runs had their own cutoff and k-meshes, with no correction. The electrons' responses are plain r²SCAN's. The spectrum is of independent electrons on a finer mesh, with the empty bands raised by HSE06's shift. Tauc's line is fitted where α is 30,000 to 200,000 per cm, and no gap is given where it ends well below the cells' lowest transitions. The index is at 633 nm, from ε∞ in a finite field, with that spectrum's dispersion.", "check_against_measurements": {"summary": "Against measurements on dense films and bulk glasses of oxides and oxynitrides, this method's mean error, and its root-mean-square error in a change, were: density 1% low and 5% (45 cases); Young's modulus 18% low and 21% (29 cases); index 1% high and 3% (34 cases); dielectric constant κ 3% low and 37% (76 cases); Tauc gap 13% low and 23% (31 cases, and 1 with no value). Over amorphous materials of all sorts, they were 1% high and 2% for 50 bond lengths, and 1% high and 13% for 53 coordination numbers. No formation energy or thermal conductivity was compared.", "properties": {"density": {"bar": "met", "least_change_taken_as_resolved": "12%"}, "Young's modulus": {"bar": "missed, with an error in a change of 21% (23% among films), against a bar of 11% and 64% for predicting no change", "least_change_taken_as_resolved": "26%"}, "refractive index": {"bar": "missed, with an error in a change of 4.1% among films, against a bar of 3.5% and 19% for predicting no change", "least_change_taken_as_resolved": "7%"}, "dielectric constant κ": {"bar": "missed, with an error in a change of 37% (45% among films), against a bar of 15% and 90% for predicting no change", "least_change_taken_as_resolved": "57%"}, "Tauc gap": {"bar": "missed, with an error in a change of 23%, against a bar of 9% and 39% for predicting no change", "least_change_taken_as_resolved": "26%"}, "mean bond length": {"bar": "missed, with an error in a change of 2.7% among films, against a bar of 2% and 22% for predicting no change", "least_change_taken_as_resolved": "4%"}, "mean coordination number": {"bar": "missed, with an error in a change of 13% (15% among films), against a bar of 10% and 69% for predicting no change", "least_change_taken_as_resolved": "17%"}}}, "atoms_in_the_cell": {"Al": 26, "La": 12, "N": 10, "O": 48, "Si": 3}, "density_g_per_cm3": 4.471, "youngs_modulus_gpa": 128.662, "mean_coordination": 5.146, "mean_bond_length_angstrom": 2.105, "formation_energy_ev_per_atom": -3.002, "static_dielectric_constant": 15.141, "refractive_index": 1.916, "tauc_gap_ev": 5.021, "bulk_modulus_gpa": 114.755, "shear_modulus_gpa": 48.99, "electronic_dielectric_constant": 3.579, "hse06_gap_between_levels_at_gamma_ev": 4.516, "failures": [], "structure_from_the_learned_potential": {"cubic_cell_side_angstrom": 10.777, "positions_angstrom": {"Al": [[0.086, 3.05, 10.46], [10.351, 0.591, 5.981], [1.97, 10.773, 4.584], [0.464, 5.041, 3.514], [5.917, 6.789, 8.721], [9.14, 3.506, 5.052], [7.004, 9.948, 9.295], [1.665, 9.971, 7.787], [8.303, 6.122, 4.042], [9.889, 8.063, 9.164], [6.059, 4.948, 3.205], [6.536, 2.03, 3.895], [5.608, 7.205, 5.464], [7.241, 4.784, 10.078], [1.338, 8.403, 10.57], [1.392, 2.8, 5.553], [3.372, 10.187, 1.195], [8.198, 6.405, 7.046], [8.353, 3.288, 1.909], [10.012, 7.425, 1.983], [3.189, 2.418, 7.842], [9.478, 1.184, 3.049], [3.22, 6.871, 7.097], [7.683, 10.594, 1.823], [2.834, 1.259, 10.241], [5.177, 9.826, 3.551]], "La": [[9.972, 0.313, 10.054], [5.912, 4.231, 6.8], [3.109, 7.112, 2.808], [5.97, 1.876, 0.02], [6.494, 7.772, 1.159], [7.77, 9.623, 5.606], [3.178, 2.753, 2.83], [8.191, 2.051, 7.668], [0.26, 7.698, 5.592], [0.079, 4.635, 7.764], [4.495, 0.008, 6.416], [3.343, 5.146, 10.386]], "N": [[10.425, 2.472, 6.033], [3.72, 1.21, 1.138], [0.78, 4.731, 10.189], [9.591, 10.563, 1.698], [1.043, 10.136, 6.046], [1.614, 9.564, 1.205], [0.587, 9.239, 9.055], [7.544, 1.573, 2.408], [10.507, 7.407, 0.126], [2.981, 7.557, 10.355]], "O": [[9.305, 0.239, 4.56], [3.943, 6.743, 5.509], [6.524, 5.856, 4.74], [2.107, 3.508, 7.039], [6.923, 9.542, 2.996], [6.507, 7.294, 6.984], [10.014, 2.691, 8.934], [2.588, 1.575, 5.068], [10.632, 5.662, 1.928], [7.464, 2.667, 5.284], [8.419, 7.203, 2.609], [5.854, 5.999, 10.401], [5.354, 3.393, 3.594], [0.854, 0.406, 3.255], [9.66, 2.691, 0.862], [3.64, 10.186, 10.091], [1.555, 6.493, 7.107], [2.565, 0.745, 8.15], [4.713, 2.296, 6.982], [6.418, 10.385, 7.607], [9.583, 2.907, 3.391], [5.489, 8.458, 9.356], [5.586, 8.862, 5.022], [7.778, 4.672, 2.994], [4.504, 9.083, 2.006], [9.73, 6.954, 7.797], [1.362, 6.454, 4.05], [6.615, 3.425, 8.948], [4.397, 5.993, 8.104], [8.888, 5.295, 10.646], [1.164, 1.655, 10.517], [5.581, 0.638, 4.39], [1.438, 3.732, 4.069], [6.698, 10.112, 0.387], [7.728, 0.839, 9.552], [3.377, 9.866, 4.161], [2.972, 4.881, 1.819], [0.035, 8.557, 3.077], [8.382, 8.879, 9.433], [7.375, 5.788, 8.533], [9.818, 5.217, 4.555], [3.267, 8.74, 7.821], [8.486, 4.62, 6.588], [3.611, 2.73, 9.531], [6.963, 3.74, 0.767], [9.255, 0.006, 7.223], [5.269, 6.327, 2.506], [8.606, 7.331, 5.431]], "Si": [[0.342, 9.969, 2.247], [3.834, 8.675, 9.451], [10.421, 5.663, 0.222]]}}, "structure_relaxed_by_dft": {"cubic_cell_side_angstrom": 10.767, "positions_angstrom": {"Al": [[0.088, 3.048, 10.451], [10.336, 0.583, 5.98], [1.954, 10.759, 4.564], [0.47, 5.04, 3.517], [5.916, 6.794, 8.707], [9.133, 3.499, 5.047], [6.988, 9.922, 9.284], [1.657, 9.962, 7.776], [8.304, 6.114, 4.047], [9.871, 8.045, 9.157], [6.064, 4.943, 3.196], [6.522, 2.028, 3.893], [5.601, 7.193, 5.451], [7.226, 4.78, 10.069], [1.336, 8.4, 10.557], [1.394, 2.8, 5.56], [3.372, 10.183, 1.195], [8.183, 6.396, 7.043], [8.352, 3.29, 1.918], [10.022, 7.419, 1.992], [3.192, 2.413, 7.833], [9.496, 1.181, 3.044], [3.215, 6.865, 7.088], [7.672, 10.596, 1.827], [2.841, 1.255, 10.227], [5.165, 9.818, 3.529]], "La": [[9.974, 0.309, 10.051], [5.899, 4.226, 6.787], [3.113, 7.113, 2.815], [5.971, 1.878, 0.021], [6.517, 7.766, 1.157], [7.748, 9.61, 5.588], [3.169, 2.74, 2.844], [8.17, 2.03, 7.658], [0.254, 7.688, 5.613], [0.061, 4.616, 7.749], [4.479, 0.005, 6.396], [3.342, 5.142, 10.366]], "N": [[10.415, 2.467, 6.039], [3.727, 1.216, 1.137], [0.776, 4.733, 10.165], [9.572, 10.545, 1.691], [1.042, 10.117, 6.033], [1.609, 9.581, 1.185], [0.579, 9.219, 9.038], [7.54, 1.58, 2.408], [10.497, 7.407, 0.133], [2.977, 7.553, 10.348]], "O": [[9.284, 0.247, 4.563], [3.937, 6.721, 5.498], [6.527, 5.845, 4.742], [2.109, 3.512, 7.042], [6.914, 9.543, 2.999], [6.5, 7.297, 6.971], [9.988, 2.672, 8.939], [2.573, 1.565, 5.074], [10.64, 5.653, 1.927], [7.454, 2.658, 5.277], [8.427, 7.196, 2.616], [5.845, 6.006, 10.387], [5.349, 3.395, 3.6], [0.829, 0.428, 3.244], [9.664, 2.7, 0.875], [3.637, 10.187, 10.076], [1.552, 6.48, 7.108], [2.566, 0.743, 8.141], [4.711, 2.29, 6.964], [6.409, 10.389, 7.596], [9.587, 2.906, 3.393], [5.488, 8.462, 9.341], [5.559, 8.844, 4.996], [7.786, 4.663, 3.007], [4.508, 9.072, 1.986], [9.718, 6.933, 7.792], [1.358, 6.462, 4.047], [6.612, 3.417, 8.952], [4.397, 5.991, 8.09], [8.865, 5.307, 10.637], [1.17, 1.656, 10.496], [5.561, 0.636, 4.371], [1.447, 3.742, 4.088], [6.685, 10.102, 0.392], [7.73, 0.819, 9.551], [3.359, 9.86, 4.111], [2.985, 4.874, 1.815], [0.059, 8.558, 3.075], [8.342, 8.82, 9.427], [7.36, 5.778, 8.521], [9.822, 5.217, 4.565], [3.267, 8.726, 7.811], [8.47, 4.609, 6.577], [3.62, 2.729, 9.519], [6.944, 3.757, 0.787], [9.25, 10.747, 7.222], [5.284, 6.339, 2.52], [8.596, 7.329, 5.434]], "Si": [[0.339, 9.968, 2.23], [3.834, 8.674, 9.445], [10.405, 5.661, 0.22]]}}, "run_times": ["melt and quench on the learned potential PET-MAD-S 1.6 (with VASP's single points, to correct its pressure), 6 runs (99 to 101 atoms): 5,973 to 8,147 s each on 4 vCPUs (AMD EPYC).", "r²SCAN+rVV10 relaxation in VASP, 6 runs (99 to 101 atoms): 253 to 886 s each on 16 vCPUs (AMD EPYC, Intel Xeon).", "r²SCAN response to a field in VASP, 4 runs (99 to 101 atoms): 1,467 to 2,448 s each on 16 vCPUs (AMD EPYC, Intel Xeon).", "r²SCAN+rVV10 force constants in VASP, 4 runs (99 to 101 atoms): 644 to 1,036 s each on 16 vCPUs (AMD EPYC, Intel Xeon).", "r²SCAN+rVV10 elastic constants in VASP, 6 runs (99 to 101 atoms): 1,142 to 2,771 s each on 16 vCPUs (AMD EPYC, Intel Xeon).", "HSE06 levels in VASP, 4 runs (99 to 101 atoms): 167 to 227 s each on 16 vCPUs (AMD EPYC, Intel Xeon).", "r²SCAN optical spectrum in VASP, 4 runs (99 to 101 atoms): 459 to 683 s each on 16 vCPUs (AMD EPYC, Intel Xeon)."]}